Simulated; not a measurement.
{"material": "amorphous Zr₈₂Al₁₂La₆ oxide", "family": "amorphous high-κ oxides", "design": {"base": "Zr", "second": "La", "second_percent": 6, "third": "Al", "third_percent": 12, "fourth": null, "fourth_percent": 0, "nitrogen": 0}, "nominal_atomic_percent": {"Al": 4.12, "La": 2.06, "O": 65.64, "Zr": 28.18}, "method": "One cell of this glass, which learned potentials quenched from the melt and DFT then relaxed. One cell's values scatter about the glass's. Springs kept the hot anions from pairing. So fast a quench leaves more disorder than a real glass has, and the composition may really crystallise or unmix. VASP then calculated the cells in r²SCAN+rVV10 at one k-point, without spin. A cell counts as relaxed if no force is over 0.15 eV/Å. A learned potential proposes how the ions follow a strain or a field, and directions in which it slides are pinned. That can leave one cell's modulus a fifth too high. The moduli are Voigt's averages, an upper bound. Neighbours are counted within 1.32 times the cation's usual distance to its three nearest anions, and their means are over the cations. The mean bond length averages each kind of bond's median. The formation energy is from the elements' crystals and molecules, whose runs had their own cutoff and k-meshes, with no correction. The electrons' responses are plain r²SCAN's. The spectrum is of independent electrons on a finer mesh, with the empty bands raised by HSE06's shift. Tauc's line is fitted where α is 30,000 to 200,000 per cm, and no gap is given where it ends well below the cells' lowest transitions. The index is at 633 nm, from ε∞ in a finite field, with that spectrum's dispersion.", "check_against_measurements": {"summary": "Against measurements on dense films and bulk glasses of oxides and oxynitrides, this method's mean error, and its root-mean-square error in a change, were: density 1% low and 5% (45 cases); Young's modulus 18% low and 21% (29 cases); index 1% high and 3% (34 cases); dielectric constant κ 3% low and 37% (76 cases); Tauc gap 13% low and 23% (31 cases, and 1 with no value). Over amorphous materials of all sorts, they were 1% high and 2% for 50 bond lengths, and 1% high and 13% for 53 coordination numbers. No formation energy or thermal conductivity was compared.", "properties": {"density": {"bar": "met", "least_change_taken_as_resolved": "12%"}, "Young's modulus": {"bar": "missed, with an error in a change of 21% (23% among films), against a bar of 11% and 64% for predicting no change", "least_change_taken_as_resolved": "26%"}, "refractive index": {"bar": "missed, with an error in a change of 4.1% among films, against a bar of 3.5% and 19% for predicting no change", "least_change_taken_as_resolved": "7%"}, "dielectric constant κ": {"bar": "missed, with an error in a change of 37% (45% among films), against a bar of 15% and 90% for predicting no change", "least_change_taken_as_resolved": "57%"}, "Tauc gap": {"bar": "missed, with an error in a change of 23%, against a bar of 9% and 39% for predicting no change", "least_change_taken_as_resolved": "26%"}, "mean bond length": {"bar": "missed, with an error in a change of 2.7% among films, against a bar of 2% and 22% for predicting no change", "least_change_taken_as_resolved": "4%"}, "mean coordination number": {"bar": "missed, with an error in a change of 13% (15% among films), against a bar of 10% and 69% for predicting no change", "least_change_taken_as_resolved": "17%"}}}, "known_limit": "In the comparison with measurements, five of nine films with much La or Zr had a calculated κ of 1.6 to 1.8 times the measured one, though two of LaLuO₃ had a third too little. So a rise in κ that comes from adding either may not be real.", "atoms_in_the_cell": {"Al": 4, "La": 2, "O": 65, "Zr": 28}, "density_g_per_cm3": 5.309, "youngs_modulus_gpa": 125.329, "mean_coordination": 6.206, "mean_bond_length_angstrom": 2.128, "formation_energy_ev_per_atom": -3.63, "bulk_modulus_gpa": 111.287, "shear_modulus_gpa": 47.752, "failures": [], "structure_from_the_learned_potential": {"cubic_cell_side_angstrom": 10.765, "positions_angstrom": {"Al": [[5.146, 1.972, 2.706], [2.951, 9.983, 2.31], [5.124, 1.16, 10.584], [10.073, 8.218, 2.957]], "La": [[9.626, 2.758, 10.289], [0.687, 4.917, 3.597]], "O": [[8.171, 1.818, 8.463], [0.873, 7.264, 10.072], [0.196, 6.947, 2.151], [7.58, 3.325, 6.269], [6.064, 2.656, 10.205], [1.848, 4.143, 8.158], [5.802, 9.353, 7.342], [1.423, 6.681, 7.716], [9.607, 3.118, 4.193], [4.49, 5.286, 4.901], [7.16, 10.467, 3.693], [10.306, 0.649, 7.09], [9.406, 9.462, 1.827], [6.073, 7.403, 9.64], [3.309, 8.643, 7.122], [2.117, 0.076, 6.249], [1.403, 2.147, 3.976], [2.372, 7.111, 4.412], [10.488, 3.132, 6.991], [4.796, 3.422, 1.697], [8.126, 8.487, 5.705], [8.979, 1.708, 1.847], [6.671, 8.801, 1.366], [8.803, 7.206, 0.039], [7.821, 0.138, 6.414], [0.705, 1.81, 9.464], [9.805, 0.521, 4.552], [3.016, 2.229, 6.652], [3.473, 1.857, 10.66], [7.33, 5.123, 4.131], [0.456, 8.928, 7.055], [1.357, 4.749, 0.069], [4.737, 10.752, 5.428], [2.787, 5.035, 2.482], [5.547, 10.27, 9.928], [2.498, 9.917, 4.027], [7.361, 5.088, 1.494], [3.868, 4.732, 10.386], [5.933, 0.944, 1.408], [3.318, 10.01, 0.503], [5.191, 3.616, 6.854], [3.753, 0.816, 2.706], [9.204, 6.411, 7.36], [3.944, 5.755, 7.854], [8.273, 0.022, 10.473], [1.116, 2.273, 1.227], [6.745, 2.567, 3.406], [3.791, 8.387, 2.235], [5.17, 6.445, 1.455], [5.905, 7.688, 4.043], [9.892, 4.318, 1.59], [8.434, 8.881, 8.686], [5.557, 1.189, 8.075], [6.679, 6.57, 7.08], [10.038, 5.714, 5.241], [8.65, 7.287, 3.445], [4.438, 2.613, 4.306], [9.642, 5.008, 9.464], [3.473, 7.726, 9.59], [2.507, 10.754, 8.741], [6.903, 4.8, 9.272], [10.748, 8.791, 4.484], [1.595, 4.707, 5.63], [0.459, 9.854, 9.96], [1.21, 10.578, 1.904]], "Zr": [[6.562, 3.032, 8.188], [6.388, 9.528, 5.185], [8.198, 6.494, 5.495], [1.872, 8.729, 5.458], [8.319, 3.658, 2.78], [0.061, 1.208, 2.879], [3.901, 6.543, 3.312], [3.279, 4.319, 6.588], [7.992, 6.518, 8.928], [1.221, 1.678, 7.55], [10.474, 5.966, 0.421], [0.149, 5.202, 7.074], [9.448, 9.15, 10.466], [4.798, 8.534, 0.343], [2.79, 3.573, 0.998], [2.397, 5.769, 9.357], [7.636, 10.735, 1.817], [9.102, 2.014, 5.986], [1.647, 8.662, 8.696], [6.985, 7.055, 2.369], [3.028, 1.145, 4.665], [9.676, 9.774, 5.999], [7.24, 10.619, 8.531], [5.769, 4.588, 0.308], [5.939, 3.822, 4.978], [5.027, 7.43, 7.929], [1.823, 0.6, 0.0], [4.078, 10.691, 7.364]]}}, "structure_relaxed_by_dft": {"cubic_cell_side_angstrom": 10.757, "positions_angstrom": {"Al": [[5.139, 1.968, 2.697], [2.939, 9.969, 2.308], [5.113, 1.165, 10.557], [10.071, 8.225, 2.957]], "La": [[9.603, 2.77, 10.272], [0.701, 4.918, 3.608]], "O": [[8.179, 1.818, 8.438], [0.88, 7.261, 10.074], [0.214, 6.964, 2.149], [7.575, 3.324, 6.252], [6.062, 2.657, 10.191], [1.852, 4.135, 8.161], [5.811, 9.347, 7.341], [1.408, 6.679, 7.722], [9.616, 3.098, 4.176], [4.486, 5.274, 4.899], [7.127, 10.474, 3.685], [10.294, 0.642, 7.082], [9.397, 9.469, 1.831], [6.069, 7.379, 9.638], [3.312, 8.642, 7.122], [2.113, 0.065, 6.247], [1.403, 2.146, 3.995], [2.387, 7.1, 4.422], [10.48, 3.123, 6.995], [4.798, 3.42, 1.69], [8.12, 8.485, 5.683], [8.962, 1.722, 1.828], [6.67, 8.803, 1.352], [8.79, 7.201, 0.054], [7.813, 0.138, 6.409], [0.676, 1.797, 9.47], [9.785, 0.51, 4.544], [3.032, 2.202, 6.668], [3.464, 1.859, 10.641], [7.323, 5.12, 4.108], [0.461, 8.924, 7.062], [1.351, 4.746, 0.072], [4.737, 10.753, 5.442], [2.796, 5.02, 2.491], [5.514, 10.264, 9.897], [2.521, 9.899, 4.03], [7.374, 5.075, 1.466], [3.865, 4.74, 10.386], [5.912, 0.942, 1.389], [3.303, 10.001, 0.499], [5.193, 3.621, 6.845], [3.739, 0.82, 2.695], [9.197, 6.421, 7.347], [3.935, 5.751, 7.84], [8.248, 0.022, 10.458], [1.116, 2.277, 1.242], [6.739, 2.561, 3.39], [3.782, 8.374, 2.22], [5.182, 6.44, 1.457], [5.906, 7.687, 4.032], [9.903, 4.334, 1.61], [8.437, 8.865, 8.673], [5.562, 1.196, 8.072], [6.669, 6.563, 7.057], [10.016, 5.691, 5.235], [8.648, 7.287, 3.434], [4.435, 2.605, 4.301], [9.643, 5.025, 9.454], [3.47, 7.72, 9.578], [2.481, 0.009, 8.733], [6.91, 4.789, 9.258], [10.75, 8.779, 4.486], [1.589, 4.699, 5.643], [0.456, 9.843, 9.976], [1.199, 10.569, 1.921]], "Zr": [[6.561, 3.032, 8.169], [6.375, 9.52, 5.185], [8.185, 6.491, 5.49], [1.878, 8.717, 5.465], [8.32, 3.657, 2.778], [0.054, 1.228, 2.89], [3.915, 6.541, 3.31], [3.277, 4.297, 6.59], [7.991, 6.512, 8.924], [1.223, 1.644, 7.559], [10.474, 5.967, 0.437], [0.136, 5.192, 7.078], [9.431, 9.148, 10.467], [4.794, 8.532, 0.342], [2.788, 3.571, 0.999], [2.396, 5.764, 9.352], [7.622, 10.745, 1.822], [9.095, 2.008, 5.985], [1.647, 8.653, 8.705], [7.0, 7.045, 2.34], [3.029, 1.136, 4.663], [9.675, 9.758, 6.001], [7.242, 10.607, 8.517], [5.765, 4.588, 0.297], [5.933, 3.821, 4.963], [5.023, 7.421, 7.921], [1.808, 0.603, 0.015], [4.077, 10.696, 7.376]]}}, "run_times": ["melt and quench on the learned potential PET-MAD-S 1.6 (with VASP's single points, to correct its pressure), 6 runs (99 atoms): 7,143 to 8,344 s each on 4 vCPUs (AMD EPYC).", "r²SCAN+rVV10 relaxation in VASP, 6 runs (99 atoms): 379 to 724 s each on 16 vCPUs (AMD EPYC, Intel Xeon).", "r²SCAN response to a field in VASP, 4 runs (99 atoms): 2,127 to 3,763 s each on 16 vCPUs (AMD EPYC).", "r²SCAN+rVV10 force constants in VASP, 4 runs (99 atoms): 648 to 845 s each on 16 vCPUs (AMD EPYC, Intel Xeon).", "r²SCAN+rVV10 elastic constants in VASP, 6 runs (99 atoms): 832 to 1,613 s each on 16 vCPUs (AMD EPYC, Intel Xeon).", "HSE06 levels in VASP, 4 runs (99 atoms): 295 to 524 s each on 16 vCPUs (AMD EPYC, Intel Xeon).", "r²SCAN optical spectrum in VASP, 4 runs (99 atoms): 562 to 1,600 s each on 16 vCPUs (Intel Xeon)."]}